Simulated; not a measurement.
{"formula": "PdZr2Te4", "space_group": "C2/m", "property": "band gap", "method": {"name": "HSE06, without phonons or spin–orbit coupling, but for the values that name the coupling", "program": "dft", "known_error": "In our tests HSE06 closed several narrow gaps, of up to 0.3 eV, and an optical one of 0.75 eV. A zero can also be false where the real crystal has a lower symmetry."}, "notes": ["The calculation keeps the crystal's symmetry, so it could miss a gap that needs orbitals or charges to order, or atoms to pair."], "structure": {"cell": {"a": 14.947, "b": 4.014, "c": 6.907, "beta": 117.4}, "sites": [["Pd", "2a", 0, 0, 0], ["Zr", "4i", 0.248, 0, 0.2557], ["Te", "4i", 0.1156, 0, 0.4563], ["Te", "4i", 0.3819, 0, 0.0543]], "relaxed_in": "r²SCAN+rVV10", "starting_structure": "a calculated one from the Alexandria database"}, "values": {"band_gap_eV": 0.0, "band_gap_with_spin_orbit_eV": 0.0}, "ground_state": {"method": "r²SCAN+rVV10", "program": "dft", "energy_above_hull_meV_per_atom": 43, "band_gap_eV": 0.0, "band_gap_with_spin_orbit_eV": 0.0, "magnetic_order": "none"}, "notes_on_the_results": {"notes": ["When HSE06 is made self-consistent with spin–orbit coupling, there is still no gap."]}, "run_times": {"this_property": ["HSE06 single point with band energies (7 atoms, 80 k-points, bands at 8 k-points): 22 s on 16 vCPUs (Intel Xeon).", "HSE06 single point (7 atoms, 80 k-points): 15 s on 16 vCPUs (AMD EPYC).", "r²SCAN+SOC single point with band energies (7 atoms, 160 k-points, with a search for the band edges over many further k-points): 14 s on 16 vCPUs (AMD EPYC).", "HSE06+SOC single point with band energies (7 atoms, 80 k-points, bands at 2 k-points): 2.7 min on 16 vCPUs (AMD EPYC).", "r²SCAN single point (7 atoms, 48 k-points): 7 s on 4 vCPUs (AMD EPYC).", "r²SCAN single point (7 atoms, 480 k-points): 9 s on 16 vCPUs (AMD EPYC).", "r²SCAN single point with band energies (7 atoms, 240 k-points, bands at 372 k-points): 13 s on 16 vCPUs (AMD EPYC).", "Together these used 64 vCPU-minutes."]}}